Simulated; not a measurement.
{"formula": "Cs2Cu2MgBr6", "space_group": "C2/m", "property": "relaxed structure and formation energy", "method": {"name": "r²SCAN+rVV10", "program": "dft"}, "notes": ["The hull is built from a list of measured and predicted phases of these elements, in the same method. Most of those were relaxed by a learned potential and then loosely by DFT, which in a few left the potential's cell as it was.", "In our tests the cohesive energies of 22 transition metals missed by 0.4 eV per atom on average, and a compound carries its elements' errors in proportion.", "A label such as Br1 counts that element's sites, in the structure's order.", "The formation energy is relative to bcc Cs, fcc Cu, hcp Mg and solid Br₂.", "Our list of phases has no other structure of this formula, so none was compared.", "r²SCAN binds monovalent Cu in halides too weakly against divalent Cu and the metal, by 0.3 to 0.5 eV for each Cu atom in our tests against measurement. So it makes the real CuCl, CuBr and CuI unstable, and halides with less Cu too stable.", "r²SCAN+rVV10 puts Cu's and Ag's filled d levels too high, so such a compound's gap is typically 1 to 2 eV too narrow, and can close."], "caution": "Some of these results are doubtful; see the notes after them.", "structure": {"cell": {"a": 13.339, "b": 7.693, "c": 7.796, "beta": 124.33}, "sites": [["Cs", "4i", 0.2449, 0, 0.7353], ["Cu", "4i", 0.432, 0, 0.2942], ["Mg", "2a", 0, 0, 0], ["Br", "4i", 0.2422, 0, 0.2505], ["Br", "8j", 0.0081, 0.2367, 0.2574]], "relaxed_in": "r²SCAN+rVV10", "before_relaxation": {"source": "a calculated one from the Alexandria database", "space_group": "C2/m", "cell": {"a": 13.506, "b": 7.723, "c": 8.163, "beta": 119.57}, "sites": [["Cs", "4i", 0.2268, 0, 0.7006], ["Cu", "4i", 0.418, 0, 0.225], ["Mg", "2a", 0, 0, 0], ["Br", "4i", 0.2347, 0, 0.1978], ["Br", "8j", 0.0162, 0.2374, 0.255]]}}, "values": {"formation_energy_eV_per_atom": -1.329, "energy_above_hull_meV_per_atom": 48, "cohesive_energy_eV_per_atom": 3.19, "band_gap_eV": 1.63, "gap_is_direct": true, "least_direct_gap_eV": 1.63, "density_g_per_cm3": 4.51, "volume_Å3_per_atom": 30.03, "magnetic_order": "none", "dimensions_of_bonding": 3, "is_polar": false, "nearest_neighbours_Å": {"Cu–Br": 2.35, "Mg–Br": 2.67, "Cs–Cu": 3.6}, "neighbours": {"Cs": "1 Cu at 3.60 Å and 12 Br at 3.73 to 4.11 Å [CsBr₁₂ cuboctahedron]", "Cu": "3 Br (2 at 2.35 and 1 at 2.36 Å), 1 Cu at 2.65 Å and 1 Cs at 3.60 Å [CuBr₃, with angles of 119°]", "Mg": "6 Br at 2.67 Å [MgBr₆ octahedron, angles 86 to 94°]", "Br1": "1 Cu at 2.36 Å, 1 Mg at 2.67 Å and 4 Cs (1 at 3.76, 2 at 3.85 and 1 at 4.04 Å)", "Br2": "1 Cu at 2.35 Å, 1 Mg at 2.67 Å and 4 Cs at 3.73 to 4.11 Å"}, "lowest_mixture_of_other_formulas": [{"formula": "CsMgBr3", "space_group": "P6_3/mmc", "share_of_atoms": 0.455, "formation_energy_eV_per_atom": -1.908, "structure_is_from": "the Materials Project"}, {"formula": "CsCu2Br4", "space_group": "I4/m", "share_of_atoms": 0.364, "formation_energy_eV_per_atom": -0.904, "structure_is_from": "Alexandria"}, {"formula": "Cs3Cu2Br5", "space_group": "Pnma", "share_of_atoms": 0.13, "formation_energy_eV_per_atom": -1.389, "structure_is_from": "the Materials Project"}, {"formula": "Cu", "share_of_atoms": 0.052}], "energy_above_that_mixture_meV_per_atom": 48}, "notes_on_the_results": {"notes": ["DFT reaches this structure both by itself and after a learned potential has taken the relaxation's first steps. No distortion of lower symmetry was looked for, except any that an order of spins or orbitals brings, so the crystal may be unstable against one.", "The crystal's relaxation moved far from the starting structure.", "The crystal's structure is within 0.1 Å of space group R-3m.", "Through its 3 Br, Cu shares corners with 3 Mg. Through its 6 Br, Mg shares corners with 6 Cu. That count leaves out Cs.", "No moments survive from a start with parallel spins.", "The band gap is direct, at Γ."], "on_the_method": {"known_error": "On compounds with a large volume per atom in our tests, it missed measured formation enthalpies by 0.06 eV per atom and volumes by 1.7% on average. Its competing phases and elements may have used any of our builds. Put on one zero, their energies agreed within 0.13 meV per atom in nine of ten, but about one magnetic run in fifty ended in another state."}}, "run_times": {"relaxation_and_ground_state": ["The learned potential PET-MAD, first guess at the structure, which DFT may not use (11 atoms): 21 s on 4 vCPUs (Intel Xeon).", "r²SCAN+rVV10 single point, 2 runs (11 atoms, 3×3×3 k-mesh, spin-polarised): 19 to 21 s each on 4 vCPUs (Intel Xeon).", "r²SCAN+rVV10 relaxation, 5 runs (11 atoms): from 7 s (3×3×3 k-mesh, 2 steps) to 17 s (3×3×3 k-mesh, 8 steps) on 16 vCPUs (Intel Xeon), summing to 54 s.", "r²SCAN+rVV10 single point with band energies (11 atoms, 3×3×3 k-mesh, bands at 80 k-points): 4 s on 16 vCPUs (AMD EPYC).", "r²SCAN+rVV10 single point with band energies (11 atoms, 3×3×3 k-mesh, bands at 21 k-points): 21 s on 4 vCPUs (Intel Xeon).", "Together these used 21 vCPU-minutes."]}}